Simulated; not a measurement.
{"formula": "CsPaOS2", "space_group": "P2_1/m", "property": "lattice thermal conductivity", "of": {"temperature_K": 300}, "method": {"name": "the phonons' Boltzmann equation with three-phonon, four-phonon and isotope scattering, and wave-like tunnelling between branches, on forces from r²SCAN+rVV10", "program": "The DFT code, phono3py 4.13 and FourPhonon 1.3, with our own scripts for the force constants", "known_error": "In our test of r²SCAN near 300 K on 44 crystals that are bonded in three dimensions, it lay typically 13% above single crystals' measured values and 50% above polycrystals', and one in ten was off by a factor of 2."}, "notes": ["The crystal is taken as perfectly ordered, and any mixing of its elements on one kind of site, as in a solid solution, would usually lower the conductivity, and greatly if their masses differ widely.", "The conductivity is a mean over directions, for the perfect lattice as it is at 0 K, whether or not that survives to this temperature.", "The force constants were fitted to the forces in 142 randomly displaced supercells, with Born charges found by perturbation theory with r²SCAN.", "The strongest bonds set the cubic forces' share, which says little of a loosely held atom.", "The carriers' medians are weighted by the heat that each mode carries, and that of the free path needn't be the product of the other two. These medians follow whichever modes still carry the heat, so more scattering can raise them.", "The carriers' speed along a direction is only its part that way, and the figures that name no direction are of the mean.", "Branches are counted from the lowest at each wavevector.", "The phonons' mesh has 945 wavevectors, and a listed mode's share of the heat is that of all its equivalent wavevectors together. The modes nearest Γ also stand for the longer waves that the mesh misses, so their shares, and those of the lowest frequencies, depend on the mesh. The four-phonon rates are sampled at random, so the lifetime and share of a mode that is scattered mostly that way can be far off.", "Tunnelling between branches is in the conductivity, and is left out of the shares of the heat and of the medians.", "An element's sites are numbered in the order in which the structure lists them.", "Pa is taken as one isotope, and the defects that radioactive decay leaves in a real crystal, which lower its conductivity, are left out.", "Wavevectors q are in the reciprocal axes of the conventional cell.", "The vibrations are calculated without spin–orbit coupling, which can shift them with such heavy atoms.", "The remaining notes are on the crystal's structure and ground state.", "Few compounds of Pa have been made, so a missing competing phase is likelier than usual.", "The gap in r²SCAN+rVV10 is typically 20 to 30% too narrow, by our tests.", "With spin–orbit coupling a gap in r²SCAN+rVV10 is usually too narrow, so it needn't be nearer the real one than the gap without."], "caution": "Some of these results are doubtful; see the notes after them.", "values": {"conductivity_W_per_m_K": 1.1, "conductivity_by_axis_W_per_m_K": {"a": 0.63, "b": 2.2, "c": 0.34}, "principal_conductivities_W_per_m_K": [0.34, 0.67, 2.2], "isotopically_pure_conductivity_W_per_m_K": 1.1, "conductivity_in_100_nm_grains_W_per_m_K": 0.93, "conductivity_by_axis_within_one_100_nm_grain_W_per_m_K": {"a": 0.52, "b": 1.9, "c": 0.29}, "frequency_below_which_heat_is_carried_in_100_nm_grains_cm-1": {"50%": 42, "90%": 223}, "percent_of_heat_by_the_lowest_three_branches_in_100_nm_grains": 50, "lattice_thermal_diffusivity_mm2_per_s": 0.85, "isochoric_heat_capacity_MJ_per_m3_K": 1.27, "heat_carriers": {"median_free_path_nm": 9.5, "median_speed_km_per_s": 1.5, "median_lifetime_ps": 6.3, "percent_of_heat_capacity_that_carries_half_the_heat": 3.1}, "heat_carriers_along_the_best_direction": {"median_speed_km_per_s": 1.4, "median_lifetime_ps": 5.9, "percent_of_heat_capacity_that_carries_half_the_heat": 2.9}, "heat_carriers_along_the_worst_direction": {"median_speed_km_per_s": 0.81, "median_lifetime_ps": 9.1, "percent_of_heat_capacity_that_carries_half_the_heat": 0.53}, "frequency_below_which_heat_is_carried_cm-1": {"50%": 37, "90%": 202}, "percent_of_heat_by_frequency_cm-1": {"0 to 50": 67, "50 to 100": 18, "100 to 150": 4, "150 to 200": 1, "200 to 250": 3, "250 to 300": 4, "over 300": 2}, "percent_of_heat_by_branch": {"1": 21, "2": 26, "3": 8, "4": 12, "5": 2, "6": 2, "7 to 30": 30}, "modes_that_carry_the_most_heat": [{"branch": 4, "at": "q = (1/9, 1/15, 0)", "equivalent_wavevectors": 4, "frequency_cm-1": 25, "speed_km_per_s": 3.3, "lifetime_ps": 15, "percent_of_heat": 1.7}, {"branch": 2, "at": "q = (1/9, 1/15, 0)", "equivalent_wavevectors": 4, "frequency_cm-1": 13, "speed_km_per_s": 1.7, "lifetime_ps": 53, "percent_of_heat": 1.6}, {"branch": 2, "at": "q = (0, 1/15, 0)", "equivalent_wavevectors": 2, "frequency_cm-1": 10, "speed_km_per_s": 2.0, "lifetime_ps": 63, "percent_of_heat": 1.6}, {"branch": 2, "at": "q = (1/9, 0, 0)", "equivalent_wavevectors": 2, "frequency_cm-1": 9, "speed_km_per_s": 1.9, "lifetime_ps": 75, "percent_of_heat": 1.4}, {"branch": 3, "at": "q = (1/9, 0, 0)", "equivalent_wavevectors": 2, "frequency_cm-1": 13, "speed_km_per_s": 2.7, "lifetime_ps": 32, "percent_of_heat": 1.2}, {"branch": 2, "at": "q = (0, 1/15, 1/7)", "equivalent_wavevectors": 4, "frequency_cm-1": 13, "speed_km_per_s": 1.8, "lifetime_ps": 34, "percent_of_heat": 1.1}, {"branch": 2, "at": "q = (1/9, 1/15, −1/7)", "equivalent_wavevectors": 4, "frequency_cm-1": 12, "speed_km_per_s": 1.4, "lifetime_ps": 49, "percent_of_heat": 1.0}, {"branch": 2, "at": "q = (0, 0, 1/7)", "equivalent_wavevectors": 2, "frequency_cm-1": 10, "speed_km_per_s": 1.8, "lifetime_ps": 50, "percent_of_heat": 1.0}], "heat_capacity_weighted_anharmonic_linewidth_percent_of_frequency": 3.9, "that_linewidth_without_four_phonon_scattering_percent": 2.4, "cubic_forces_at_classical_thermal_displacements_percent_of_harmonic": 19, "four_phonon_percent_of_heat_carrying_phonons_scattering": 22, "tunnelling_percent_of_conductivity": 9}, "structure": {"cell": {"a": 8.063, "b": 4.16, "c": 9.122, "beta": 105.74}, "sites": [["Cs", "2e", 0.1927, 0.25, 0.3105], ["Pa", "2e", 0.3171, 0.25, 0.8266], ["O", "2e", 0.0771, 0.25, 0.7745], ["S", "2e", 0.6538, 0.25, 0.3521], ["S", "2e", 0.6679, 0.25, 0.9629]], "relaxed_in": "r²SCAN+rVV10", "starting_structure": "a calculated one from the Alexandria database"}, "ground_state": {"method": "r²SCAN+rVV10", "program": "dft", "energy_above_hull_meV_per_atom": 39, "magnetic_order": "none"}, "notes_on_the_results": {"notes": ["The direction of the lowest principal value lies 6° from c.", "The conductivity would be 45% higher without four-phonon scattering, and 7% lower in the relaxation-time approximation. The rise without four-phonon scattering is more than those collisions' share suggests, partly since it rests on modes with little other scattering, which are sampled coarsely.", "Our own correction for the longest sound waves, which phono3py's mesh samples poorly, gives 7% of the conductivity.", "The grains' walls are taken to scatter every phonon. The conductivity in grains includes 0.09 W/(m K) of tunnelling, which was calculated again with the walls' scattering added to the modes' widths. The values by axis within one grain include tunnelling.", "Tunnelling isn't calculated again for the mean values without four-phonon scattering and with one isotope of each element, but is held at 0.09 W/(m K).", "By the fitted force constants, the lowest optical mode at Γ is 21 cm⁻¹, with 55% of its kinetic energy on Pa, 19% on S (15% on S1), 14% on Cs and 12% on O; and the lowest mode of the waves that double the cell, at q = (0, 0, 1/2), is 11 cm⁻¹, moving the atoms mostly along a, with 55% of its kinetic energy on Pa, 26% on Cs and 15% on S. Under 40 cm⁻¹ the fit can be off by tens of cm⁻¹, and can hide a weak instability. A mode can be low because its atoms are heavy, so these shares needn't show which atom is held most loosely.", "In its harmonic spectrum, by frozen waves, a mode at Γ or on the zone's boundary is too soft, beside the calculation's noise, to be sure of its frequency or that it's real."]}, "run_times": {"this_property": ["Drawing of randomly displaced supercells: 2 s on 4 vCPUs (AMD EPYC).", "r²SCAN+rVV10 single point, 134 runs: from 6 s (30 atoms, 2×2×2 k-mesh) to 30 s (50 atoms, 6 k-points) on 16 vCPUs, summing to 31 min.", "r²SCAN+rVV10 single point, 12 runs: from 18 s (30 atoms, 4 k-points) to 30 s (50 atoms, 2 k-points) on 4 vCPUs (Intel Xeon), summing to 5.0 min.", "r²SCAN DFPT permittivity and Born charges with their ground state (10 atoms, 48 k-points, 64-point k-mesh for the field's response in a reduced basis, 504-point k-mesh for the sum of the electric susceptibility): 1.8 min on 16 vCPUs (AMD EPYC).", "phono3py and FourPhonon, phonon Boltzmann transport with three-phonon scattering and randomly sampled four-phonon processes, after a fit of force constants to given forces (10 atoms, 945 three-phonon q-points): 5.8 min on 16 vCPUs (AMD EPYC).", "Together these used 11 vCPU-hours."]}}